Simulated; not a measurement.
{"formula": "Eu4Ir", "space_group": "I4_1/amd", "property": "Mössbauer parameters", "of": {"nucleus": "151Eu"}, "method": {"name": "r²SCAN", "program": "dft", "known_error": "In our tests its isomer shifts missed 26 measured ones by 1.3 mm/s on average, of a range of 14."}, "notes": ["The parameters are for atoms at rest. Velocities are for the γ ray of 21.54 keV. The coupling is eQVzz, for the ground level's tabulated quadrupole moment Q of +903 mb (Stone, IAEA, INDC(NDS)-0833, 2021).", "The isomer shift is against EuF₃, from the density at the nucleus by a straight line that is fitted to the measured shifts of 26 sites. It spreads the shifts of Eu(II) about half as widely again as they are measured. For Eu(III) it has held only in oxides and a fluoride. Beside Cl and Br, r²SCAN left that ion partly divalent, and its shift 4 mm/s too low. We haven't compared this nucleus's calculated couplings with measured ones.", "Spin–orbit coupling is left out, which can move the gradients at and beside Eu and Ir. In our tests it moved some heavy elements' by next to nothing, and Bi's in Bi₂Se₃ by over half.", "The gradients are those of the magnetic state, whose order, uneven filling of the orbitals or slight distortion can give a site a gradient or an asymmetry that the structure's symmetry forbids.", "In a metal, Eu that is really trivalent or of intermediate valence can come out too nearly divalent, with a shift that is several mm/s too low.", "The remaining notes are on the crystal's structure and ground state.", "r²SCAN puts Eu's filled 4f levels too high, which narrows the gap of a compound of divalent Eu or closes it, and its volume can be 5% too small.", "r²SCAN can choose the wrong magnetic order in a metal."], "caution": "The crystal's structure or ground state is in some doubt; see the notes after the results.", "values": {"sites": {"Eu": {"isomer_shift_mm_per_s": -4.6, "quadrupole_coupling_mm_per_s": -7.51, "Vzz_1e21_V_per_m2": -5.98, "asymmetry": 0.8, "Vzz_axis": "at 55° to its shortest bond (to Ir)"}}}, "structure": {"origin_choice": 2, "cell": {"a": 9.083, "c": 8.394}, "sites": [["Eu", "16h", 0, 0.0567, 0.197], ["Ir", "4a", 0, 0.75, 0.125]], "relaxed_in": "r²SCAN", "starting_structure": "a measured one from the Crystallography Open Database"}, "ground_state": {"method": "r²SCAN", "program": "dft", "energy_above_hull_meV_per_atom": 0, "magnetic_order": "ferromagnetic"}, "notes_on_the_results": {"notes": ["No hyperfine field is given, since in our tests at Eu and Gd its contact part was 3 to 8 times the whole measured field.", "The remaining notes are on the crystal's structure and ground state.", "Its volume ends 7% smaller than in the measured structure from which it began, which is beyond the usual error.", "Spin–orbit coupling takes the ground state's density of states at the Fermi level from 0.90 to 1.35 per eV per atom. So large a change may come from a sharp peak, and is then unreliable."]}, "run_times": {"this_property": ["r²SCAN single point with electric field gradients, 2 runs (10 atoms, spin-polarised): 83 s (576 k-points) and 2.0 min (1,215 k-points) on 16 vCPUs (AMD EPYC)."]}}